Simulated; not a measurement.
{"formula": "Ba3Sc2Ge4O14", "space_group": "C2", "property": "refractive index and optical absorption", "method": {"name": "r²SCAN by independent particles, moved to HSE06's gap, without excitons, local fields, phonons or spin–orbit coupling", "program": "dft", "known_error": "In our tests on 54 crystals with direct gaps over 1.2 eV, it missed the refractive index measured below the gap by 3% on average, while Abbe numbers were about a quarter too high, and absorption near the edge was often only half the measured."}, "notes": ["The remaining notes are on the crystal's structure and ground state.", "The gap in r²SCAN is typically 20 to 30% too narrow, by our tests."], "structure": {"cell": {"a": 15.1, "b": 8.331, "c": 5.438, "beta": 91.66}, "sites": [["Ba", "2a", 0, 0, 0], ["Ba", "4c", 0.209, 0.6665, 0.9862], ["Sc", "2a", 0, 0.4537, 0], ["Sc", "2b", 0, 0.6641, 0.5], ["Ge", "4c", 0.1258, 0.3338, 0.4705], ["Ge", "4c", 0.1683, 0.9588, 0.5112], ["O", "4c", 0.0612, 0.2683, 0.224], ["O", "4c", 0.0673, 0.6162, 0.199], ["O", "4c", 0.0881, 0.8417, 0.6478], ["O", "4c", 0.0917, 0.4733, 0.687], ["O", "4c", 0.1575, 0.156, 0.6421], ["O", "4c", 0.1746, 0.9543, 0.1981], ["O", "4c", 0.2288, 0.3985, 0.3406]], "relaxed_in": "r²SCAN", "starting_structure": "a guess, made by putting other elements into another crystal's structure, and relaxing or resizing it with learned potentials"}, "values": {"refractive_index_at_long_wavelengths": 1.81, "electronic_permittivity": 3.27, "refractive_index_at_589_nm": 1.83, "refractive_index_at_589_nm_by_polarisation": {"at 17° from a": 1.82, "along b": 1.82, "at 16° from c": 1.87}, "birefringence_at_long_wavelengths": 0.047, "birefringence_at_589_nm": 0.05, "abbe_number": 44, "onset_of_direct_absorption_at_1_per_μm_eV": 5.08, "onset_above_band_gap_eV": 0.39, "onset_of_direct_absorption_at_10_per_μm_eV": 6.39, "direct_absorption_at_589_nm_per_μm": 0, "efficiency_of_an_ideal_solar_cell_0.5_μm_thick_by_direct_absorption_percent": 0.0}, "ground_state": {"method": "r²SCAN", "program": "dft", "energy_above_hull_meV_per_atom": 1, "magnetic_order": "none"}, "notes_on_the_results": {"notes": ["Every transition is moved up by 1.01 eV, which makes the least direct gap 4.72 eV, as in HSE06. The band gap in HSE06 is 4.69 eV, and without phonons nothing is absorbed between the two.", "The transition across r²SCAN's least direct gap, at Γ, is weak: its Kane energy 2|p|²/m is 0.32 eV, as a mean over polarisations. The first transition at that point whose mean Kane energy is 1 eV or more lies 1.76 eV higher.", "Direct absorption that is under 1 per μm, but can still matter in a thick piece, begins at the least direct gap of 4.72 eV.", "Some polarisation reaches 1 per μm at 4.80 eV, and at 5.22 eV all of them do, a spread of 0.42 eV. The first polarisation lies at 29° from a and the last at 5° from c, 67° apart.", "Up to 12 eV, the mean ε₂, smoothed, has peaks of 3.5 at 8.1 eV and 3.9 at 10.8 eV.", "The onsets share the error of HSE06's gap. In our tests on crystals other than halides to which it gave 4 to 6 eV, HSE06 missed 14 measured band gaps by 0.4 eV on average, nearly always too narrow, and 28 edges of absorption by as much, either way."]}, "run_times": {"this_property": ["HSE06 single point with band energies (23 atoms, 18 k-points, bands at 5 k-points): 58 s on 16 vCPUs (AMD EPYC).", "r²SCAN single point with independent-particle optics, 2 runs (23 atoms, 48 k-points): 60 s (1 k-point for the optics, 66 empty bands) and 15 min (97 empty bands) on 4 vCPUs (AMD EPYC).", "Together these used 81 vCPU-minutes."]}}